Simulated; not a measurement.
{"formula": "Zr3GeO8", "space_group": "I-42m", "property": "piezoelectric response", "method": {"name": "r²SCAN, from the Berry phases and stresses of strained cells, the Born charges and the vibrations at Γ, at 0 K", "program": "dft", "known_error": "In our tests of r²SCAN on three crystals like wurtzite, d₃₃ was 2 to 20% from the measured one, and a soft crystal's coefficients, or those whose electrons' and atoms' parts largely cancel, can be much further off."}, "notes": ["The coefficients are the independent ones of one domain, in Voigt's notation, with x along a and y in the plane of a and b. e is for a held strain, and d for a free crystal.", "The remaining notes are on the crystal's structure and ground state.", "The gap in r²SCAN is typically 20 to 30% too narrow, by our tests."], "values": {"largest_longitudinal_e_C_per_m2": 1.96, "largest_longitudinal_d_pC_per_N": 31.6, "largest_shear_d_pC_per_N": 78.9, "size_of_hydrostatic_d_pC_per_N": 0.0, "largest_longitudinal_g_mV_m_per_N": 104, "largest_thickness_coupling_k2_percent": 6.1, "largest_shear_thickness_coupling_k2_percent": 42.8, "largest_clamped_film_e31f_C_per_m2": 3.98, "largest_harvesting_figure_GPa": 56.5, "e_C_per_m2": {"e14": 2.24, "e36": 0.62}, "d_pC_per_N": {"d14": 78.9, "d36": 6.3}, "elastic_constants_GPa": {"C11": 395, "C12": 196, "C13": 119, "C33": 341, "C44": 28.3, "C66": 99.7}}, "structure": {"cell": {"a": 5.015, "c": 10.493}, "sites": [["Zr", "2a", 0, 0, 0], ["Zr", "4d", 0, 0.5, 0.25], ["Ge", "2b", 0, 0, 0.5], ["O", "8i", 0.1961, 0.1961, 0.1598], ["O", "8i", 0.2132, 0.2132, 0.4113]], "relaxed_in": "r²SCAN", "starting_structure": "a measured one from the Crystallography Open Database"}, "ground_state": {"method": "r²SCAN", "program": "dft", "energy_above_hull_meV_per_atom": 2, "magnetic_order": "none"}, "notes_on_the_results": {"notes": ["The longitudinal e is largest in size along (x, y, z) = (0.58, 0.58, 0.58), at +1.96 C/m². Of that, −0.19 comes from the electrons with the atoms held, and +2.15 from the atoms' shifts, to which the vibration at 138 cm⁻¹ (59% Zr and 36% O, by kinetic energy) gives +1.59.", "A plate's most nearly longitudinal thickness vibration has a coupling k² of up to 6.1%, with the plate's normal along (x, y, z) = (0.52, 0.52, 0.68). Along it, the static permittivity with the cell held is 21.7, and the stiffness against stretching is 274 GPa. A shear thickness vibration's k² is up to 42.8%, with the normal along the lattice's [110].", "In a film that its substrate holds in the plane, the transverse coefficient e₃₁,f, which is the charge on its faces for a stretch in the plane, is up to 3.98 C/m² in size, with the film's normal along (x, y, z) = (0.67, 0.67, 0.32). The harvesting figure e₃₁,f²/ε is up to 56.5 GPa, with the normal along (x, y, z) = (0.65, 0.65, 0.40), where the film's relative permittivity is 30.1.", "In size, the largest longitudinal d is 31.6 pC/N, along (x, y, z) = (0.58, 0.58, 0.58). The largest voltage coefficient g of a plate with electrodes on its faces, which is d over the free crystal's permittivity, both along its normal, is 104 mV m/N, along (x, y, z) = (0.50, 0.50, 0.70). The largest shear coefficient of any cut is 78.9 pC/N in size, with the field along a, and the shear in the plane normal to the field. The crystal isn't polar, so an equal pressure on all sides gives no polarisation."]}, "run_times": {"this_property": ["r²SCAN DFPT Γ-point phonons, permittivity and Born charges with their ground state (12 atoms, 75 k-points, 144-point k-mesh for the field's response in a reduced basis): 1.7 min on 16 vCPUs (AMD EPYC).", "r²SCAN single point with Berry-phase polarisation, 5 runs (12 atoms, 5×5×5 k-mesh): 10 to 26 s each on 4 vCPUs (AMD EPYC), summing to 86 s.", "Together these used 33 vCPU-minutes."]}}